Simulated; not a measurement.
{"formula": "Ag3Cu3P2S8", "space_group": "P1", "property": "point defect", "of": {"defect": "Ho on Ag's site", "site": ["Ag", "1a", 0.4834, 0.2983, 0.4914]}, "method": {"name": "DD-RSH-CAM supercell at one k-point, with the atoms held where r²SCAN left them after a search in PBEsol, and corrected for its size, with the 4f electrons of Ho held in the core, as many as Ho³⁺ has", "program": "VASP 6.6.1, with our DFT code for the band gap and the permittivities, and pydefect 0.10.1 for the correction", "known_error": "This sort of defect wasn't checked systematically, but donors' levels deeper than 0.1 eV were 0.4 eV from measured ones on average, and anion vacancies' 0.2 eV; any level at which the 4f shell of Ho gains or loses an electron is missing, and so is any charge that needs one."}, "notes": ["Only the nearest neighbours are listed, so longer bonds may be left out.", "The remaining notes are on the crystal's structure and ground state.", "r²SCAN puts Cu's and Ag's filled d levels too high, so such a compound's gap is typically 0.6 to 1.1 eV too narrow, and can close."], "caution": "Some of these results are doubtful; see the notes after them.", "structure": {"cell": {"a": 6.261, "b": 6.365, "c": 7.705, "alpha": 89.59, "beta": 89.63, "gamma": 89.48}, "sites": [["Ag", "1a", 0, 0, 0], ["Ag", "1a", 0.0079, 0.474, 0.7398], ["Ag", "1a", 0.4834, 0.2983, 0.4914], ["Cu", "1a", 0.0023, 0.4863, 0.2464], ["Cu", "1a", 0.4877, 0.8577, 0.7512], ["Cu", "1a", 0.494, 0.8416, 0.2468], ["P", "1a", 0.4944, 0.3482, 0.0019], ["P", "1a", 0.9805, 0.974, 0.4919], ["S", "1a", 0.313, 0.9351, 0.4967], ["S", "1a", 0.3624, 0.5026, 0.2161], ["S", "1a", 0.4001, 0.0326, 1.0012], ["S", "1a", 0.4005, 0.5022, 0.7772], ["S", "1a", 0.821, 0.363, 0.0141], ["S", "1a", 0.8521, 0.8471, 0.7159], ["S", "1a", 0.859, 0.8161, 0.278], ["S", "1a", 0.8894, 0.2846, 0.4752]], "relaxed_in": "r²SCAN", "starting_structure": "a calculated one from the Materials Project"}, "values": {"host_band_gap_eV": 2.78, "stable_charges": [2, 0, -2], "further_charges_may_be_stable": true, "transition_levels": [{"charges": "+2/0", "above_valence_band_eV": 1.56, "below_conduction_band_eV": 1.21}, {"charges": "0/-2", "above_valence_band_eV": 2.56, "below_conduction_band_eV": 0.22}]}, "ground_state": {"method": "r²SCAN", "program": "our DFT code", "energy_above_hull_meV_per_atom": 6, "magnetic_order": "none"}, "notes_on_the_results": {"notes": ["Charges from +2 to −2 were calculated, in a supercell of 64 atoms whose images lie 11.8 Å apart. There, at one mean-value k-point, away from Γ, VASP relaxed 21 defect structures with PBEsol, and then, with r²SCAN, the best at each charge that the defect held. A relaxation stops, often at its first step in the second functional, once it is predicted to gain under 4 meV more in the first or 8 meV in the second, and that gain is counted. One that runs out of steps may have up to 50 meV left. The size correction (after Kumagai and Oba) uses a static permittivity of 9.3 to 9.9 by axis. Of three sites it is on the one that is lowest at a charge of +2, by 0.12 and 0.35 eV in PBEsol. Its other charges were started only there, and on another site its levels may differ.", "VASP then ran DD-RSH-CAM on five of the defect's structures and on the perfect cell, with the atoms held. Those are the states that were stable in r²SCAN or might become so, and the hybrid hasn't tested any other charge. The valence-band top is the perfect cell's highest level, moved by r²SCAN's step from its k-point to the true top, and the gap of 2.8 eV is DD-RSH-CAM's by our DFT code. DD-RSH-CAM's share of exact exchange falls from 100% at short range to 13% at long range, which is the inverse of the crystal's electronic permittivity, and is half way between at 0.4 Å. In our tests DD-RSH-CAM gives Cu₂O its measured gap, but makes those of CuCl, CuBr and CuI 0.5 to 0.8 eV too wide.", "As the Fermi level rises through the gap, the defect's charge goes from +2 to 0, then −2. (+2/0) lies 1.56 eV above the valence-band top and 1.21 eV below the conduction-band bottom. It takes more than one electron at once, but there the charge +1 lies 0.04 eV higher, so near that a negative U isn't shown. (0/−2) lies 2.56 eV above the valence-band top and 0.22 eV below the conduction-band bottom. It takes more than one electron at once (negative U), and there the charge −1 lies 0.37 eV higher.", "Counting from the valence-band top, the study from r²SCAN's energies, in HSE06's gap of 2.3 eV, has (+2/+1) at 1.15 eV; (+1/0) at 1.21 eV; (0/−2) at 2.11 eV. That puts (+2/+1) 1.19 eV, (+1/0) 1.12 eV and (0/−2) 0.23 eV below HSE06's conduction-band bottom.", "At a charge of +2, it has 5 S at 2.66 to 2.88 Å, where Ag had 4 S at 2.55 to 2.61 Å, and lies 0.6 Å off the site. At a charge of 0, it has 5 S at 2.44 to 2.87 Å, where Ag had 4 S at 2.55 to 2.61 Å, and lies 0.5 Å off the site, and one S atom has moved 0.8 Å off its site. At a charge of −2, it has 4 S at 2.46 to 2.84 Å, where Ag had 4 S at 2.55 to 2.61 Å, and lies 0.9 Å off the site, and 2 S atoms have moved 0.8 to 1.0 Å off their sites.", "At a charge of 0, DD-RSH-CAM leaves a force of 1.0 eV/Å, net of any in the perfect cell, on an atom, so that state might gain up to some tenths of an eV by relaxing.", "The 4f electrons of Ho are held in the core, so any band edge, level or trapping that they would bring is left out. That near the conduction-band bottom, and at so high a charge, (0/−2) may not lie in the gap at all, given the error of the correction for the cell's size."]}, "run_times": {"this_property": ["Our DFT code, r²SCAN DFPT permittivity and Born charges with their ground state (16 atoms, 54 k-points, further k-points of its own for the field's response): 1.7 min on 16 vCPUs (AMD EPYC).", "Our DFT code, RPA@r²SCAN dielectric matrix at one q-point with its ground state (16 atoms, 2 k-points, 1,281 empty bands, 150 eV screening cutoff): 31 s on 16 vCPUs (AMD EPYC).", "Our DFT code, DD-RSH-CAM single point (16 atoms, 54 k-points): 3.3 min on 32 vCPUs (AMD EPYC).", "Our DFT code, DD-RSH-CAM's screened stand-in single point with band energies (16 atoms, 54 k-points, bands at 4 k-points): 4.5 min on 32 vCPUs (AMD EPYC).", "Our DFT code, r²SCAN single point (16 atoms, 36 k-points): 21 s on 4 vCPUs (AMD EPYC).", "Our DFT code, HSE06 single point with band energies (16 atoms, 54 k-points, bands at 4 k-points): 3.0 min on 32 vCPUs (AMD EPYC).", "Our DFT code, r²SCAN single point with band energies (16 atoms, 64 k-points, bands at 4 k-points): 13 s on 16 vCPUs (AMD EPYC).", "Our DFT code, r²SCAN DFPT Γ-point phonons, permittivity and Born charges with their ground state (16 atoms, 54 k-points, further k-points of its own for the field's response): 3.4 min on 16 vCPUs (AMD EPYC).", "pydefect, finite-size charge corrections, 24 runs: 2 to 3 s each on 4 vCPUs, summing to 51 s.", "Its runs, timed or not, include those on the perfect crystal, and the semilocal search for the defect's structures."]}}